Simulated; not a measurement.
{"formula": "SrCN2", "space_group": "Pnma", "property": "point defect", "of": {"defect": "S on N's site", "site": ["N", "4c", 0.3274, 0.25, 0.9168]}, "method": {"name": "r²SCAN supercell at one k-point, searched from several starting structures in PBEsol, corrected for its size, and set against HSE06's band edges", "program": "VASP 6.6.1, with our DFT code for the band edges and the permittivity, and pydefect 0.10.1 for the correction"}, "notes": ["Only the nearest neighbours are listed, so longer bonds may be left out.", "The remaining notes are on the crystal's structure and ground state.", "The gap in r²SCAN is typically 20 to 30% too narrow, by our tests."], "caution": "Some of these results are doubtful; see the notes after them.", "structure": {"cell": {"a": 12.448, "b": 3.966, "c": 5.401}, "sites": [["Sr", "4c", 0.1308, 0.25, 0.1131], ["C", "4c", 0.377, 0.25, 0.1143], ["N", "4c", 0.3274, 0.25, 0.9168], ["N", "4c", 0.4234, 0.25, 0.3151]], "relaxed_in": "r²SCAN", "starting_structure": "a calculated one from the Materials Project"}, "values": {"stable_charges": null, "transition_levels": null, "formation_energy_with_fermi_level_at_valence_band_top_eV": null, "formation_energy_with_fermi_level_in_mid_gap_eV": null}, "ground_state": {"method": "r²SCAN", "program": "our DFT code", "energy_above_hull_meV_per_atom": 0, "magnetic_order": "none"}, "notes_on_the_results": {"notes": ["Charges from +1 to −3 were calculated, in a supercell of 64 atoms whose images lie 9.6 Å apart. There, at one mean-value k-point, away from Γ, VASP relaxed 20 defect structures with PBEsol, and then, with r²SCAN, the best at each charge that the defect held. A relaxation stops, often at its first step in the second functional, once it is predicted to gain under 4 meV more in the first or 8 meV in the second, and that gain is counted. One that runs out of steps may have up to 50 meV left. The size correction (after Kumagai and Oba) uses a static permittivity of 6.3 to 8.7 by axis. Of two sites it is on the one that is lowest at a charge of +1, by 0.11 eV in PBEsol. Its other charges were started only there, and on another site its levels may differ.", "The band edges are HSE06's, by our DFT code, 4.8 eV apart. Aligned by the mean electrostatic potential, HSE06's valence-band top lies 0.51 eV below r²SCAN's, and its conduction-band bottom 0.30 eV above r²SCAN's, whose gap is 4.02 eV with the supercell's settings. Unless it is said below, a deep level stays put while those edges move, so its depth changes by that edge's shift.", "The defect's levels aren't settled, since at a charge of −3 a run didn't finish or didn't settle.", "The study goes on without counting those runs of the defect, so none of the numbers below is settled. As the Fermi level rises through the gap, the defect's charge goes from +1 to −1. (+1/−1) lies 2.84 eV above the valence-band top and 1.99 eV below the conduction-band bottom. It takes more than one electron at once, but there the charge 0 lies 0.03 eV higher, so near that a negative U isn't shown. A missing state could only deepen the donor level.", "At a charge of +1, it has 1 C at 1.61 Å, where N had 1 C at 1.23 Å, and lies 0.3 Å off the site. At a charge of −1, it has 1 C at 2.50 Å and 3 Sr at 2.71 Å, where N had 1 C at 1.23 Å and 3 Sr at 2.63 to 2.67 Å, and lies 0.6 Å off the site, and one C atom has moved 1.0 Å away from the defect's site.", "Formation energy, not settled: 3.62 eV with the Fermi level in mid-gap (1.21 eV at the valence-band top and 2.06 eV at the conduction-band bottom), under the conditions of growth that favour the defect most, with chemical potentials, counted from the elements at 0 K, of −3.06 eV for S and −1.03 eV for N, in equilibrium with elemental C, N₂ gas at 1000 K and 1 bar and solid SrS from the Materials Project.", "At a charge of −1 the defect can capture a hole from the valence-band top, which frees 2.82 eV. Its luminescence isn't settled, since its levels aren't, so these numbers are only for information. The atoms then move, by 6.5 amu^½ Å in mass-weighted distance, and give 1.52 eV to phonons, so the emission peaks at 1.29 eV. Of that relaxation, 0.35 eV is the correction for the cell's size, mostly for the ions' polarisation beyond it. The motion and its forces are only those within the cell. By the forces that set off that motion, the phonons' mean energy is 38 meV, and so the Huang–Rhys factor is 41. That makes the band 0.56 eV wide at half its height in the cold, and 0.71 eV at 300 K. The two states' parabolas cross 0.28 eV up, which is the classical barrier to capture without light. Any error in HSE06's gap passes into these energies. This capture is at the level (0/−1), 2.82 eV above the valence-band top and 2.02 eV below the conduction-band bottom. That isn't among the levels above, since the state at a charge of 0 misses being stable by 0.03 eV where it comes nearest. In that state, with one unpaired electron and 93% of the atoms' spin on one C, one N and one S, it has 1 C at 1.76 Å, where N had 1 C at 1.23 Å.", "At a charge of −3 at least one starting structure didn't settle, or rearranged the whole cell, and is left out."], "on_the_method": {"known_error": "Twenty donors' levels were 0.15 eV from measured ones on average, but the seven deeper than 0.1 eV were 0.4 off and the worst 1.4; formation energies were 0.5 eV off for Schottky and Frenkel pairs, nearly all in halides, and a like calculation of neutral oxygen vacancies was 0.8 eV off."}}, "run_times": {"this_property": ["Our DFT code, r²SCAN single point (16 atoms, 40 k-points): 4 s on 4 vCPUs (Intel Xeon 6975P-C).", "Our DFT code, HSE06 single point with band energies (16 atoms, 30 k-points, bands at 4 k-points): 36 s on 16 vCPUs (AMD EPYC).", "Our DFT code, r²SCAN single point with band energies (16 atoms, 72 k-points, bands at 4 k-points): 8 s on 4 vCPUs (AMD EPYC 9R45).", "Our DFT code, r²SCAN DFPT Γ-point phonons, permittivity and Born charges with their ground state (16 atoms, 40 k-points, further k-points of its own for the field's response): 26 s on 16 vCPUs (AMD EPYC).", "pydefect, finite-size charge corrections, 24 runs: 2 to 3 s each on 4 vCPUs, summing to 66 s.", "Its runs, timed or not, include those on the perfect crystal, and any on an element, but not those behind its hull of competing phases."]}}